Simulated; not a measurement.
{"formula": "SrSiO3", "space_group": "P-1", "property": "point defect", "of": {"defect": "La on Sr's site", "site": ["Sr", "2i", 0.2402, 0.251, 0.9976]}, "method": {"name": "HSE06 supercell at one k-point, with the atoms held where r²SCAN left them after a search in PBEsol, and corrected for its size", "program": "VASP 6.6.1, with our DFT code for the band gap and the permittivities, and pydefect 0.10.1 for the correction", "known_error": "Twenty donors' levels were 0.13 eV from measured ones on average, but the eight deeper than 0.1 eV were 0.3 off and the worst 1.2."}, "notes": ["Only the nearest neighbours are listed, so longer bonds may be left out.", "The remaining notes are on the crystal's structure and ground state.", "A real form can lie above another if it is made at high pressure or temperature. DFT can also misrank two forms, as r²SCAN puts rutile above anatase, and hcp Co above bcc.", "The gap in r²SCAN is typically 20 to 30% too narrow, by our tests."], "caution": "Some of these results are doubtful; see the notes after them.", "values": {"host_band_gap_eV": 6.19, "stable_charges": null, "transition_levels": [{"charges": "+1/0", "above_valence_band_eV": null, "below_conduction_band_eV": null}]}, "structure": {"cell": {"a": 6.944, "b": 6.957, "c": 9.705, "alpha": 69.54, "beta": 83.24, "gamma": 75.49}, "sites": [["Sr", "2i", 0.0789, 0.4124, 0.3373], ["Sr", "2i", 0.2402, 0.251, 0.9976], ["Sr", "2i", 0.4127, 0.7704, 0.349], ["Si", "2i", 0.0445, 0.0179, 0.7044], ["Si", "2i", 0.2691, 0.7698, 0.9786], ["Si", "2i", 0.3849, 0.6636, 0.7071], ["O", "2i", 0.0318, 0.7413, 0.3943], ["O", "2i", 0.1335, 0.6034, 0.0554], ["O", "2i", 0.1363, 0.1009, 0.2611], ["O", "2i", 0.1373, 0.9937, 0.862], ["O", "2i", 0.2342, 0.8939, 0.622], ["O", "2i", 0.2731, 0.4756, 0.7377], ["O", "2i", 0.3822, 0.8371, 0.0824], ["O", "2i", 0.4254, 0.3718, 0.4004], ["O", "2i", 0.4403, 0.6866, 0.8612]], "relaxed_in": "r²SCAN", "starting_structure": "a calculated one from the Materials Project"}, "ground_state": {"method": "r²SCAN", "program": "our DFT code", "energy_above_hull_meV_per_atom": 16, "magnetic_order": "none"}, "notes_on_the_results": {"notes": ["Charges from +1 to −1 were calculated, in a supercell of 90 atoms whose images lie 11.0 Å apart. There, at one mean-value k-point, away from Γ, VASP relaxed 13 defect structures with PBEsol, and then, with r²SCAN, the best at each charge that the defect held. A relaxation stops, often at its first step in the second functional, once it is predicted to gain under 4 meV more in the first or 8 meV in the second, and that gain is counted. One that runs out of steps may have up to 50 meV left. The size correction (after Kumagai and Oba) uses a static permittivity of 7.7 to 8.3 by axis. Of three sites it is on the one that is lowest at a charge of +1, by 0.08 and 0.45 eV in PBEsol. Its other charges were started only there, and on another site its levels may differ.", "VASP then ran HSE06 on two of the defect's structures and on the perfect cell, with the atoms held. Those are the states that were stable in r²SCAN or might become so, with any other spin that lay lowest in PBEsol but that neither of the two could hold, and the hybrid hasn't tested any other charge. The valence-band top is the perfect cell's highest level, moved by r²SCAN's step from its k-point to the true top, and the gap of 6.2 eV is HSE06's by our DFT code.", "The study in r²SCAN has these doubts. At a charge of 0 the electron settles on La, whose empty 4f levels r²SCAN puts too low, so that charge's energy and levels aren't settled. The hybrid ran only on its structures, so a level beside a charge of 0 isn't settled here either.", "As the Fermi level rises through the gap, the defect's charge seems to go from +1 to 0. (+1/0) isn't settled: at a charge of 0, the study in r²SCAN, with self-interaction taken out, traps its electron, and the hybrid binds it less than that study does, and by under 0.6 eV if at all, on a structure from that study. It isn't known whether the defect can turn negative.", "Counting from the valence-band top, the study from r²SCAN's energies, in the same gap, has (+1/0) at 4.92 eV. That study's energy at a charge of 0 isn't plain r²SCAN's, whose self-interaction tends to spread a carrier. The trapped electron's energy is taken from its orbital, as calculated in the same structure without that carrier. Not all of that study's levels are settled.", "At a charge of +1, it has 8 O at 2.40 to 2.90 Å, where Sr had 8 O at 2.48 to 2.93 Å.", "With self-interaction taken out, the study in r²SCAN traps an electron 1.27 eV from the conduction-band bottom, at a charge of 0. Methods can differ by half an eV or more on such a carrier, even on one structure.", "Where La has a partly filled d or f shell, its levels are less sure, since its structures and spins come from semilocal functionals, and a hybrid too can misplace such a shell. At a charge of −1 the extra electrons spread widely from each of the search's usual starting structures that settled in PBEsol, whose conduction band lies too low. So four distorted starting structures were relaxed again at a k-point where that band lies 0.74 eV higher. The lowest structure that kept those electrons localised was relaxed in r²SCAN at the usual k-point, and kept them there too.", "These further numbers aren't settled. A state at a charge of 0 isn't counted, since a carrier is bound less than in r²SCAN with its self-interaction taken out. If it is counted, then by HSE06's own states, at +1 and 0, (+1/0) lies 0.57 eV inside the conduction band.", "No starting structure put a second electron into the first one's distortion, so a state with two may lie lower than any here, which would deepen its level or add one.", "HSE06 often makes so wide a gap too narrow, by a few tenths of an eV or, in the widest, by over 2 eV, so levels may lie further from one edge or both than is given, and one just inside the true gap may be missed.", "The remaining notes are on the crystal's structure and ground state.", "The crystal lies 16 meV per atom above another structure of this formula, a measured one (COD 2006166) in space group C2/c."]}, "run_times": {"this_property": ["Our DFT code, r²SCAN single point (30 atoms, 24 k-points): 8 s on 16 vCPUs (AMD EPYC).", "Our DFT code, HSE06 single point with band energies (30 atoms, 18 k-points, bands at 3 k-points): 2.3 min on 16 vCPUs (AMD EPYC).", "Our DFT code, r²SCAN single point with band energies (30 atoms, 60 k-points, bands at 4 k-points): 12 s on 16 vCPUs (AMD EPYC).", "Our DFT code, r²SCAN DFPT Γ-point phonons, permittivity and Born charges with their ground state (30 atoms, 24 k-points, further k-points of its own for the field's response): 94 s on 16 vCPUs (AMD EPYC).", "pydefect, finite-size charge corrections, 18 runs: 2 to 3 s each on 4 vCPUs, summing to 39 s.", "Its runs, timed or not, include those on the perfect crystal, and the semilocal search for the defect's structures."]}}